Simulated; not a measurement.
{"formula": "C18H30Cl2O2P2PtS2", "space_group": "P-1", "property": "electric field gradients and quadrupole couplings", "method": {"name": "r²SCAN+rVV10", "program": "dft", "known_error": "In our tests on 74 crystals, 83 quadrupole couplings of various elements lay typically 10% from the measured ones, and within 25% four times in five, though small ones can be far off."}, "notes": ["The gradients are for atoms at rest. Vzz is the tensor's principal value of largest size. A coupling is the size of eQVzz/h, for the isotope's tabulated quadrupole moment Q (Stone, IAEA, INDC(NDS)-0833, 2021). A site's number counts its element's sites in the structure's order.", "Spin–orbit coupling is left out, which can move the gradients at and beside Pt. In our tests it moved some heavy elements' by next to nothing, and Bi's in Bi₂Se₃ by over half.", "Our tests had no ²H. Where water or a CH₃, NH₃ or NH₄ group turns, a measured coupling is an average, and can be far smaller.", "The remaining notes are on the crystal's structure and ground state.", "In a crystal of molecules, the gap in r²SCAN+rVV10 was typically 35 to 45% narrower than by G₀W₀ in our tests."], "caution": "Some of these results are doubtful; see the notes after them.", "values": {"sites": {"Pt": {"Vzz_1e21_V_per_m2": null}, "H1": {"Vzz_1e21_V_per_m2": 2.94, "asymmetry": 0.04, "isotope": "2H", "quadrupole_coupling_size_MHz": 0.203, "highest_NQR_line_MHz": 0.155}, "H2": {"Vzz_1e21_V_per_m2": 2.91, "asymmetry": 0.07, "isotope": "2H", "quadrupole_coupling_size_MHz": 0.201, "highest_NQR_line_MHz": 0.154}, "H3": {"Vzz_1e21_V_per_m2": 3.49, "asymmetry": 0.12, "isotope": "2H", "quadrupole_coupling_size_MHz": 0.241, "highest_NQR_line_MHz": 0.188}, "H4": {"Vzz_1e21_V_per_m2": 2.79, "asymmetry": 0.04, "isotope": "2H", "quadrupole_coupling_size_MHz": 0.193, "highest_NQR_line_MHz": 0.146}, "H5": {"Vzz_1e21_V_per_m2": 2.8, "asymmetry": 0.03, "isotope": "2H", "quadrupole_coupling_size_MHz": 0.194, "highest_NQR_line_MHz": 0.147}, "H6": {"Vzz_1e21_V_per_m2": 2.8, "asymmetry": 0.03, "isotope": "2H", "quadrupole_coupling_size_MHz": 0.194, "highest_NQR_line_MHz": 0.147}, "H7": {"Vzz_1e21_V_per_m2": 2.81, "asymmetry": 0.04, "isotope": "2H", "quadrupole_coupling_size_MHz": 0.194, "highest_NQR_line_MHz": 0.147}, "H8": {"Vzz_1e21_V_per_m2": 2.73, "asymmetry": 0.03, "isotope": "2H", "quadrupole_coupling_size_MHz": 0.189, "highest_NQR_line_MHz": 0.143}, "H9": {"Vzz_1e21_V_per_m2": 2.77, "asymmetry": 0.03, "isotope": "2H", "quadrupole_coupling_size_MHz": 0.191, "highest_NQR_line_MHz": 0.145}, "H10": {"Vzz_1e21_V_per_m2": 2.78, "asymmetry": 0.03, "isotope": "2H", "quadrupole_coupling_size_MHz": 0.192, "highest_NQR_line_MHz": 0.145}, "H11": {"Vzz_1e21_V_per_m2": 2.77, "asymmetry": 0.03, "isotope": "2H", "quadrupole_coupling_size_MHz": 0.191, "highest_NQR_line_MHz": 0.145}, "H12": {"Vzz_1e21_V_per_m2": 2.75, "asymmetry": 0.04, "isotope": "2H", "quadrupole_coupling_size_MHz": 0.19, "highest_NQR_line_MHz": 0.144}, "H13": {"Vzz_1e21_V_per_m2": 2.74, "asymmetry": 0.03, "isotope": "2H", "quadrupole_coupling_size_MHz": 0.189, "highest_NQR_line_MHz": 0.143}, "H14": {"Vzz_1e21_V_per_m2": 2.74, "asymmetry": 0.03, "isotope": "2H", "quadrupole_coupling_size_MHz": 0.19, "highest_NQR_line_MHz": 0.144}, "H15": {"Vzz_1e21_V_per_m2": 2.79, "asymmetry": 0.03, "isotope": "2H", "quadrupole_coupling_size_MHz": 0.193, "highest_NQR_line_MHz": 0.146}, "C1": {"Vzz_1e21_V_per_m2": 2.5, "asymmetry": 0.29}, "C2": {"Vzz_1e21_V_per_m2": 1.84, "asymmetry": 0.03}, "C3": {"Vzz_1e21_V_per_m2": 1.64, "asymmetry": 0.79}, "C4": {"Vzz_1e21_V_per_m2": -2.44, "asymmetry": 0.08}, "C5": {"Vzz_1e21_V_per_m2": 0.82, "asymmetry": 0.14}, "C6": {"Vzz_1e21_V_per_m2": 0.72, "asymmetry": 0.14}, "C7": {"Vzz_1e21_V_per_m2": 1.1, "asymmetry": 0.25}, "C8": {"Vzz_1e21_V_per_m2": 1.0, "asymmetry": 0.24}, "C9": {"Vzz_1e21_V_per_m2": 0.96, "asymmetry": 0.28}, "P": {"Vzz_1e21_V_per_m2": 9.22, "asymmetry": 0.88}, "O": {"Vzz_1e21_V_per_m2": 12.4, "asymmetry": 0.93, "isotope": "17O", "quadrupole_coupling_size_MHz": 7.68, "highest_NQR_line_MHz": 2.05}, "S": {"Vzz_1e21_V_per_m2": 17.2, "asymmetry": 0.54, "isotope": "33S", "quadrupole_coupling_size_MHz": 28.9, "highest_NQR_line_MHz": 15.1}, "Cl": {"Vzz_1e21_V_per_m2": 21.2, "asymmetry": 0.1, "Vzz_axis": "towards a neighbouring Pt", "isotope": "35Cl", "quadrupole_coupling_size_MHz": 41.9, "highest_NQR_line_MHz": 21.0}}}, "structure": {"cell": {"a": 7.833, "b": 8.097, "c": 9.477, "alpha": 106.29, "beta": 97.62, "gamma": 99.58}, "sites": [["Pt", "1a", 0, 0, 0], ["H", "2i", -0.0145, 0.3645, 0.5017], ["H", "2i", 0.0713, 0.2591, 0.7332], ["H", "2i", 0.1332, 0.6838, 0.8482], ["H", "2i", 0.1462, 0.4769, 0.0323], ["H", "2i", 0.2215, 0.6383, 0.3176], ["H", "2i", 0.2719, 0.3211, 0.9581], ["H", "2i", 0.2987, 0.8785, 0.6574], ["H", "2i", 0.2379, 0.031, 0.8051], ["H", "2i", 0.3434, 0.5483, 0.4385], ["H", "2i", 0.3756, 0.5452, 0.0497], ["H", "2i", 0.4519, 0.6616, 0.33], ["H", "2i", 0.4149, 0.5765, 0.7901], ["H", "2i", 0.4487, 0.077, 0.7591], ["H", "2i", 0.4623, 0.2045, 0.1226], ["H", "2i", 0.4999, 0.2983, 0.3198], ["C", "2i", 0.0747, 0.2768, 0.5056], ["C", "2i", 0.1217, 0.2203, 0.6305], ["C", "2i", 0.1506, 0.2054, 0.3859], ["C", "2i", 0.2333, 0.1056, 0.6074], ["C", "2i", 0.2719, 0.4372, 0.0507], ["C", "2i", 0.3074, 0.4018, 0.2011], ["C", "2i", 0.3092, 0.0187, 0.7123], ["C", "2i", 0.3307, 0.5725, 0.3301], ["C", "2i", 0.4725, 0.3255, 0.2136], ["P", "2i", 0.1107, 0.2445, 0.2092], ["O", "2i", 0.0322, 0.6332, 0.7645], ["S", "2i", 0.2799, 0.067, 0.43], ["Cl", "2i", 0.2327, 0.8736, 0.0593]], "relaxed_in": "r²SCAN+rVV10", "starting_structure": "a measured one from the Crystallography Open Database"}, "ground_state": {"method": "r²SCAN+rVV10", "program": "dft", "energy_above_hull_meV_per_atom": 104, "magnetic_order": "none"}, "notes_on_the_results": {"notes": ["In 10²¹ V/m², Vzz comes out as −36.0 (asymmetry 0.12) at Pt. That isn't given as a value, since it's what is left of large parts that cancel, on which our codes have disagreed.", "By Löwdin's projections, Cl's p orbital along the axis of Vzz holds 1.60 electrons, and the two across it 1.93 each on average. These counts move charge from anions to cations, so they compare only between sites with like neighbours, and to about 0.03 electron. In our tests such counts followed large changes of a gradient, but not always those of about 10%.", "Where the asymmetry is near 1, Vzz's sign and axis say little."]}, "run_times": {"this_property": ["r²SCAN+rVV10 single point with electric field gradients (57 atoms, 80 k-points): 25 s on 16 vCPUs (AMD EPYC).", "r²SCAN+rVV10 single point (57 atoms, 80 k-points): 38 s on 16 vCPUs (AMD EPYC).", "Together these used 17 vCPU-minutes."]}}